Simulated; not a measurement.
{"series": "Light impurities in CsCl-type RuSi, between the sites", "what_changes": "the guest", "about": "These values are gathered from the members' own records, and the series may have further members that aren't given here. A pair of members is compared in the methods that have both. The methods disagree on it if two put it in opposite orders, each by more than any stated margin, and it's otherwise too close to tell if one is within that margin. Signs are counted likewise. A percentage is null where the mean size is within the margin. Agreement between methods doesn't show that they're right.", "quantities": [{"quantity": "the static solution energy from the guest's element, in eV", "methods_and_checks": ["Calculated in VASP, in an ideal crystal, at r²SCAN's structures, which began from learned potentials' searches. The other methods are single points. We found no sound measurement for this sort of guest and host, so these values are unchecked."], "members": [{"member": "H", "note": "The guest's element is taken as H₂ gas.", "r²SCAN": 1.91, "r²SCAN+rVV10": 1.89, "PBEsol": 1.63, "RPBE": 1.85}, {"member": "He", "note": "The guest's element is taken as He gas.", "r²SCAN": 6.1, "r²SCAN+rVV10": 6.13, "PBEsol": 5.92, "RPBE": 6.06}, {"member": "B", "note": "The guest's element is taken as α-rhombohedral B.", "r²SCAN": 2.78, "r²SCAN+rVV10": 2.82, "PBEsol": 2.69, "RPBE": 2.49}, {"member": "C", "note": "The guest's element is taken as diamond, which is not its standard state.", "r²SCAN": 3.53, "r²SCAN+rVV10": 3.58, "PBEsol": 3.45, "RPBE": 3.27}, {"member": "O", "note": "The guest's element is taken as O₂ gas.", "r²SCAN": 1.67, "r²SCAN+rVV10": 1.64, "PBEsol": 1.61, "RPBE": 1.99}, {"member": "F", "note": "The guest's element is taken as F₂ gas.", "r²SCAN": 2.32, "r²SCAN+rVV10": 2.33, "PBEsol": 2.63, "RPBE": 2.66}, {"member": "S", "note": "The guest's element is taken as S₂ gas, which is not its standard state. Its own record lists a doubt.", "r²SCAN": 6.1, "r²SCAN+rVV10": 6.02, "PBEsol": 5.52, "RPBE": 5.8}, {"member": "Cl", "note": "The guest's element is taken as Cl₂ gas. Its own record lists a doubt.", "r²SCAN": 8.85, "r²SCAN+rVV10": 8.8, "PBEsol": 8.45, "RPBE": 8.58}, {"member": "Ar", "note": "The guest's element is taken as Ar gas. In its lowest form the guest has taken a host atom's site, and pushed that atom out. Its own record lists a doubt.", "r²SCAN": 13.48, "r²SCAN+rVV10": 13.51, "PBEsol": 13.18, "RPBE": 13.03}, {"member": "Br", "note": "The guest's element is taken as Br₂ gas, which is not its standard state. Its own record lists a doubt.", "r²SCAN": 10.87, "r²SCAN+rVV10": 10.83, "PBEsol": 10.28, "RPBE": 10.32}, {"member": "I", "note": "The guest's element is taken as I₂ gas, which is not its standard state. In its lowest form the guest has taken a host atom's site, and pushed that atom out. Its own record lists a doubt.", "r²SCAN": 12.48, "r²SCAN+rVV10": 12.38, "PBEsol": 11.51, "RPBE": 11.56}], "agreement": {"margin": 0.03, "all methods": {"on_each_member's_sign": {"agree": 11, "disagree": 0}, "on_each_pair's_order": {"agree": 52, "disagree": 2, "too_close_to_tell": 1}}, "r²SCAN+rVV10 against r²SCAN": {"on_each_member's_sign": {"agree": 11, "disagree": 0}, "on_each_pair's_order": {"agree": 54, "disagree": 0, "too_close_to_tell": 1}, "mean_difference": -0.0145, "mean_absolute_difference_as_percent_of_the_mean_size": 0.7, "mean_absolute_difference_in_changes_between_members_as_percent_of_their_mean_size": 1.2}, "PBEsol against r²SCAN": {"on_each_member's_sign": {"agree": 11, "disagree": 0}, "on_each_pair's_order": {"agree": 53, "disagree": 0, "too_close_to_tell": 2}, "mean_difference": -0.293, "mean_absolute_difference_as_percent_of_the_mean_size": 5.5, "mean_absolute_difference_in_changes_between_members_as_percent_of_their_mean_size": 7.6}, "RPBE against r²SCAN": {"on_each_member's_sign": {"agree": 11, "disagree": 0}, "on_each_pair's_order": {"agree": 52, "disagree": 2, "too_close_to_tell": 1}, "mean_difference": -0.225, "mean_absolute_difference_as_percent_of_the_mean_size": 5.4, "mean_absolute_difference_in_changes_between_members_as_percent_of_their_mean_size": 8.1}}}, {"quantity": "the static migration barrier in the easiest direction, in eV", "methods_and_checks": [{"for": ["H"], "about": "Calculated in VASP, in an ideal crystal, at r²SCAN's structures, which began from learned potentials' searches. The other methods are single points. A check against measurements of hydrogen in compounds had too few cases for a verdict."}, {"for": ["He", "F", "S", "Cl", "Ar", "Br", "I"], "about": "Calculated in VASP, in an ideal crystal, at r²SCAN's structures, which began from learned potentials' searches. The other methods are single points. We found no sound measurement for this sort of guest and host, so these values are unchecked."}, {"for": ["B", "C", "O"], "about": "Calculated in VASP, in an ideal crystal, at r²SCAN's structures, which began from learned potentials' searches. The other methods are single points. A check against measurements of B, C, N or O in compounds had too few cases for a verdict."}], "members": [{"member": "H", "note": "With vacancies in equilibrium, r²SCAN has at most about 10^-8 of the guests as interstitials at 400 °C. Its own record lists a doubt.", "r²SCAN": 0.17, "r²SCAN+rVV10": 0.17, "PBEsol": 0.17, "RPBE": 0.16}, {"member": "He", "note": "With vacancies in equilibrium, r²SCAN has at most about 10^-32 of the guests as interstitials at 400 °C. Its own record lists a doubt.", "r²SCAN": 0.62, "r²SCAN+rVV10": 0.63, "PBEsol": 0.49, "RPBE": 0.42}, {"member": "B", "note": "With vacancies in equilibrium, r²SCAN has at most about 10^-10 of the guests as interstitials at 400 °C.", "r²SCAN": 1.63, "r²SCAN+rVV10": 1.65, "PBEsol": 1.62, "RPBE": 1.49}, {"member": "C", "note": "With vacancies in equilibrium, r²SCAN has at most about 10^-5 of the guests as interstitials at 400 °C.", "r²SCAN": 1.6, "r²SCAN+rVV10": 1.62, "PBEsol": 1.56, "RPBE": 1.42}, {"member": "O", "note": "With vacancies in equilibrium, r²SCAN has at most about 10^-6 of the guests as interstitials at 400 °C.", "r²SCAN": 0.57, "r²SCAN+rVV10": 0.55, "PBEsol": 0.45, "RPBE": 0.46}, {"member": "F", "note": "With vacancies in equilibrium, r²SCAN has at most about 10^-19 of the guests as interstitials at 400 °C.", "r²SCAN": 0.75, "r²SCAN+rVV10": 0.73, "PBEsol": 0.5, "RPBE": 0.61}, {"member": "S", "note": "With vacancies in equilibrium, r²SCAN has at most about 10^-30 of the guests as interstitials at 400 °C. Its own record lists a doubt.", "r²SCAN": 1.08, "r²SCAN+rVV10": 1.08, "PBEsol": 1.02, "RPBE": 0.98}, {"member": "Cl", "note": "With vacancies in equilibrium, r²SCAN has at most about 10^-35 of the guests as interstitials at 400 °C. Its own record lists a doubt.", "r²SCAN": 0.8, "r²SCAN+rVV10": 0.78, "PBEsol": 0.56, "RPBE": 0.61}, {"member": "Ar", "note": "In its lowest form the guest has taken a host atom's site, and pushed that atom out. With vacancies in equilibrium, r²SCAN has at most about 10^-44 of the guests as interstitials at 400 °C. Its own record lists a doubt.", "r²SCAN": 1.6, "r²SCAN+rVV10": 1.59, "PBEsol": 1.29, "RPBE": 1.5}, {"member": "Br", "note": "With vacancies in equilibrium, r²SCAN has at most about 10^-41 of the guests as interstitials at 400 °C. Its own record lists a doubt.", "r²SCAN": 1.19, "r²SCAN+rVV10": 1.18, "PBEsol": 1.07, "RPBE": 0.98}, {"member": "I", "note": "In its lowest form the guest has taken a host atom's site, and pushed that atom out. With vacancies in equilibrium, r²SCAN has at most about 10^-43 of the guests as interstitials at 400 °C. Its own record lists a doubt.", "r²SCAN": 1.8, "r²SCAN+rVV10": 1.84, "PBEsol": 1.88, "RPBE": 1.71}], "agreement": {"margin": 0.03, "all methods": {"on_each_member's_sign": {"agree": 11, "disagree": 0}, "on_each_pair's_order": {"agree": 48, "disagree": 2, "too_close_to_tell": 5}}, "r²SCAN+rVV10 against r²SCAN": {"on_each_member's_sign": {"agree": 11, "disagree": 0}, "on_each_pair's_order": {"agree": 52, "disagree": 0, "too_close_to_tell": 3}, "mean_difference": 0.000909, "mean_absolute_difference_as_percent_of_the_mean_size": 1.4, "mean_absolute_difference_in_changes_between_members_as_percent_of_their_mean_size": 3.6}, "PBEsol against r²SCAN": {"on_each_member's_sign": {"agree": 11, "disagree": 0}, "on_each_pair's_order": {"agree": 51, "disagree": 0, "too_close_to_tell": 4}, "mean_difference": -0.109, "mean_absolute_difference_as_percent_of_the_mean_size": 11.5, "mean_absolute_difference_in_changes_between_members_as_percent_of_their_mean_size": 22.3}, "RPBE against r²SCAN": {"on_each_member's_sign": {"agree": 11, "disagree": 0}, "on_each_pair's_order": {"agree": 49, "disagree": 1, "too_close_to_tell": 5}, "mean_difference": -0.134, "mean_absolute_difference_as_percent_of_the_mean_size": 12.4, "mean_absolute_difference_in_changes_between_members_as_percent_of_their_mean_size": 10.9}}}, {"quantity": "log₁₀ of a lone interstitial's diffusivity in m²/s, in the fastest direction at 400 °C, by transition-state theory with the guest's own vibrations", "methods_and_checks": [{"for": ["H"], "about": "Calculated in VASP, in an ideal crystal, at r²SCAN's structures, which began from learned potentials' searches. The other methods are single points. A check against measurements of hydrogen in compounds had too few cases for a verdict."}, {"for": ["He", "F", "S", "Cl", "Ar", "Br", "I"], "about": "Calculated in VASP, in an ideal crystal, at r²SCAN's structures, which began from learned potentials' searches. The other methods are single points. We found no sound measurement for this sort of guest and host, so these values are unchecked."}, {"for": ["B", "C", "O"], "about": "Calculated in VASP, in an ideal crystal, at r²SCAN's structures, which began from learned potentials' searches. The other methods are single points. A check against measurements of B, C, N or O in compounds had too few cases for a verdict."}], "members": [{"member": "H", "note": "With vacancies in equilibrium, r²SCAN has at most about 10^-8 of the guests as interstitials at 400 °C. Its own record lists a doubt.", "r²SCAN": -7.7, "r²SCAN+rVV10": -7.7, "PBEsol": -7.7, "RPBE": -7.6}, {"member": "He", "note": "With vacancies in equilibrium, r²SCAN has at most about 10^-32 of the guests as interstitials at 400 °C. Its own record lists a doubt.", "r²SCAN": -10.9, "r²SCAN+rVV10": -11.0, "PBEsol": -9.9, "RPBE": -9.4}, {"member": "B", "note": "With vacancies in equilibrium, r²SCAN has at most about 10^-10 of the guests as interstitials at 400 °C.", "r²SCAN": -18.1, "r²SCAN+rVV10": -18.3, "PBEsol": -18.0, "RPBE": -17.1}, {"member": "C", "note": "With vacancies in equilibrium, r²SCAN has at most about 10^-5 of the guests as interstitials at 400 °C.", "r²SCAN": -18.0, "r²SCAN+rVV10": -18.2, "PBEsol": -17.8, "RPBE": -16.7}, {"member": "O", "note": "With vacancies in equilibrium, r²SCAN has at most about 10^-6 of the guests as interstitials at 400 °C.", "r²SCAN": -11.4, "r²SCAN+rVV10": -11.3, "PBEsol": -10.3, "RPBE": -10.6}, {"member": "F", "note": "With vacancies in equilibrium, r²SCAN has at most about 10^-19 of the guests as interstitials at 400 °C.", "r²SCAN": -12.3, "r²SCAN+rVV10": -12.1, "PBEsol": -10.3, "RPBE": -11.1}, {"member": "S", "note": "With vacancies in equilibrium, r²SCAN has at most about 10^-30 of the guests as interstitials at 400 °C. Its own record lists a doubt.", "r²SCAN": -15.1, "r²SCAN+rVV10": -15.1, "PBEsol": -14.7, "RPBE": -14.3}, {"member": "Cl", "note": "With vacancies in equilibrium, r²SCAN has at most about 10^-35 of the guests as interstitials at 400 °C. Its own record lists a doubt.", "r²SCAN": -12.7, "r²SCAN+rVV10": -12.5, "PBEsol": -10.8, "RPBE": -11.2}, {"member": "Ar", "note": "In its lowest form the guest has taken a host atom's site, and pushed that atom out. With vacancies in equilibrium, r²SCAN has at most about 10^-44 of the guests as interstitials at 400 °C. Its own record lists a doubt.", "r²SCAN": -19.7, "r²SCAN+rVV10": -19.6, "PBEsol": -17.4, "RPBE": -19.0}, {"member": "Br", "note": "With vacancies in equilibrium, r²SCAN has at most about 10^-41 of the guests as interstitials at 400 °C. Its own record lists a doubt.", "r²SCAN": -15.5, "r²SCAN+rVV10": -15.5, "PBEsol": -15.2, "RPBE": -15.0}, {"member": "I", "note": "In its lowest form the guest has taken a host atom's site, and pushed that atom out. With vacancies in equilibrium, r²SCAN has at most about 10^-43 of the guests as interstitials at 400 °C. Its own record lists a doubt.", "r²SCAN": -21.1, "r²SCAN+rVV10": -21.4, "PBEsol": -21.8, "RPBE": -20.5}], "agreement": {"margin": 0.3, "all methods": {"on_each_member's_sign": {"agree": 11, "disagree": 0}, "on_each_pair's_order": {"agree": 49, "disagree": 2, "too_close_to_tell": 4}}, "r²SCAN+rVV10 against r²SCAN": {"on_each_member's_sign": {"agree": 11, "disagree": 0}, "on_each_pair's_order": {"agree": 53, "disagree": 0, "too_close_to_tell": 2}, "mean_difference": -0.0182, "mean_absolute_difference_as_percent_of_the_mean_size": 0.9, "mean_absolute_difference_in_changes_between_members_as_percent_of_their_mean_size": 4.0}, "PBEsol against r²SCAN": {"on_each_member's_sign": {"agree": 11, "disagree": 0}, "on_each_pair's_order": {"agree": 51, "disagree": 2, "too_close_to_tell": 2}, "mean_difference": 0.782, "mean_absolute_difference_as_percent_of_the_mean_size": 6.2, "mean_absolute_difference_in_changes_between_members_as_percent_of_their_mean_size": 22.6}, "RPBE against r²SCAN": {"on_each_member's_sign": {"agree": 11, "disagree": 0}, "on_each_pair's_order": {"agree": 53, "disagree": 0, "too_close_to_tell": 2}, "mean_difference": 0.909, "mean_absolute_difference_as_percent_of_the_mean_size": 6.2, "mean_absolute_difference_in_changes_between_members_as_percent_of_their_mean_size": 10.5}}}]}